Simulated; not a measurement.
{"formula": "Pb3Pa2Se8", "space_group": "C2/m", "property": "effective masses", "method": {"name": "r²SCAN+rVV10 without spin–orbit coupling or phonons, as the bare bands' conductivity masses, averaged over each edge's carriers at 300 K", "program": "The DFT code and BoltzTraP2 26.3.1"}, "notes": ["A carrier's mass is the harmonic mean over directions.", "The distance to the next band is the least at one k-point, among the states within 0.1 eV of the edge.", "In reality an actinide's 5f bands are much changed by spin–orbit coupling and by correlation, which are left out, so the figures for any edge that is made of them are only a rough guide.", "Coordinates of k are in the reciprocal axes of the conventional cell.", "The remaining notes are on the crystal's structure and ground state.", "Few compounds of Pa have been made, so a missing competing phase is likelier than usual.", "The ground state's two gaps alone don't show whether spin–orbit coupling has inverted the bands.", "Without spin–orbit coupling, the gap in r²SCAN+rVV10 of a compound of Pb, Bi or Po can be far wider than the real one, as it is in PbTe and Bi₂Te₃.", "With spin–orbit coupling a gap in r²SCAN+rVV10 is usually too narrow, unless the bands are inverted, so it needn't be nearer the real one than the gap without."], "caution": "Some of these results are doubtful; see the notes after them.", "structure": {"cell": {"a": 14.749, "b": 8.49, "c": 6.87, "beta": 108.21}, "sites": [["Pb", "2a", 0, 0, 0], ["Pb", "4h", 0, 0.2583, 0.5], ["Pa", "4i", 0.2555, 0, 0.5187], ["Se", "4i", 0.1368, 0, 0.7471], ["Se", "4i", 0.3638, 0, 0.27], ["Se", "8j", 0.1432, 0.2379, 0.2623]], "relaxed_in": "r²SCAN+rVV10", "starting_structure": "a calculated one from the Alexandria database"}, "values": {"electron_mass_mₑ": 4.7, "electron_masses_by_direction_mₑ": {"at 23° from [101]": 2.5, "along b": 4.7, "at 19° from [10−1]": 47}, "electron_density_of_states_mass_mₑ": 7.2, "effective_density_of_conduction_states_at_300_K_per_cm3": 4.8e+20, "conduction_bottom_at": "zone-boundary point k = (0, 0, 0.5)", "distance_to_the_next_conduction_band_eV": 0.05, "hole_mass_mₑ": 0.92, "hole_masses_by_direction_mₑ": {"at 5° from the normal to the bc plane": 0.42, "along b": 1.7, "at 5° from c": 3.6}, "hole_density_of_states_mass_mₑ": 1.5, "effective_density_of_valence_states_at_300_K_per_cm3": 4.5e+19, "valence_top_at": "zone-boundary point k = (1, 0, 0)", "distance_to_the_next_valence_band_eV": 0.07}, "ground_state": {"method": "r²SCAN+rVV10", "program": "dft", "energy_above_hull_meV_per_atom": 74, "magnetic_order": "none"}, "notes_on_the_results": {"notes": ["HSE06 puts the conduction bottom near k = (0, 0.31, 0.5), so the electrons' masses may differ from these."], "on_the_method": {"known_error": "We have no test on bands as narrow as its electrons', whose masses depend strongly on the functional, and whose real carriers often hop as small polarons."}}, "run_times": {"this_property": ["r²SCAN+rVV10 single point with band energies, 6 runs (13 atoms, 60 k-points): from 6 s (bands at 15 k-points) to 50 s (bands at 320 k-points) on 16 vCPUs, summing to 3.0 min.", "BoltzTraP2, band interpolation and Boltzmann transport (13 atoms, 10 bands, 560 irreducible k-points): 21 s on 4 vCPUs (Intel Xeon).", "Together these used 49 vCPU-minutes."]}}